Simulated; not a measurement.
{"formula": "AgZn2AlTe4", "space_group": "I-42m", "property": "point defect", "of": {"defect": "Gd on Ag's site"}, "method": {"name": "r²SCAN+rVV10 supercell at one k-point, searched from several starting structures in PBEsol, corrected for its size, and set against HSE06's band edges, with the 4f electrons of Gd held in the core, as many as Gd³⁺ has", "program": "VASP 6.6.1, with our DFT code for the band edges and the permittivity, and pydefect 0.10.1 for the correction", "known_error": "This sort of defect wasn't checked systematically, but donors' levels deeper than 0.1 eV were 0.4 eV from measured ones on average, and anion vacancies' 0.6 eV; any level at which the 4f shell of Gd gains or loses an electron is missing, and so is any charge that needs one; formation energies were 0.5 eV off for Schottky and Frenkel pairs, nearly all in halides, and a like calculation of neutral oxygen vacancies was 0.8 eV off."}, "notes": ["Charges from +2 to −4 were calculated, in a supercell of 48 atoms whose images lie 11.5 Å apart. There, at one mean-value k-point, away from Γ, VASP relaxed 28 defect structures with PBEsol, and then, with r²SCAN+rVV10, the best at each charge that the defect held. A relaxation stops, often at its first step in the second functional, once it is predicted to gain under 4 meV more in the first or 8 meV in the second, and that gain is counted. One that runs out of steps may have up to 50 meV left. The size correction (after Kumagai and Oba) uses a static permittivity of 10.0 to 10.1 by axis.", "Only the nearest neighbours are listed, so longer bonds may be left out.", "The remaining notes are on the crystal's structure and ground state.", "r²SCAN+rVV10 puts Cu's and Ag's filled d levels too high, so such a compound's gap is typically 0.6 to 1.1 eV too narrow, and can close.", "With spin–orbit coupling a gap in r²SCAN+rVV10 is usually too narrow, so it needn't be nearer the real one than the gap without."], "caution": "Some of these results are doubtful; see the notes after them.", "values": {"stable_charges": null, "transition_levels": null, "formation_energy_with_fermi_level_at_valence_band_top_eV": null, "formation_energy_with_fermi_level_in_mid_gap_eV": null}, "structure": {"cell": {"a": 6.202, "c": 12.129}, "sites": [["Ag", "2a", 0, 0, 0], ["Zn", "4d", 0, 0.5, 0.25], ["Al", "2b", 0, 0, 0.5], ["Te", "8i", 0.2406, 0.2406, 0.3719]], "relaxed_in": "r²SCAN+rVV10", "starting_structure": "a calculated one, made by putting other elements into a structure from the Materials Project or the Crystallography Open Database and relaxing it with the learned potential PET-OMat"}, "ground_state": {"method": "r²SCAN+rVV10", "program": "our DFT code", "energy_above_hull_meV_per_atom": 5, "magnetic_order": "none"}, "notes_on_the_results": {"notes": ["The band edges are HSE06's, by our DFT code, 2.1 eV apart. Aligned by the mean electrostatic potential, HSE06's valence-band top lies 0.29 eV below r²SCAN+rVV10's, and its conduction-band bottom 0.18 eV above r²SCAN+rVV10's, whose gap is 1.61 eV with the supercell's settings. These values leave out spin–orbit coupling, which narrows the ground state's gap by 0.22 eV. Unless it is said below, a deep level stays put while those edges move, so its depth changes by that edge's shift.", "The defect's levels aren't settled, since at a charge of −4 the whole cell rearranged. Started from the same rearrangement, the perfect supercell gains nothing that matters in PBEsol, so the rearrangement is the defect's own, and reaches too far for this cell.", "The study goes on without counting those runs of the defect, so none of the numbers below is settled. As the Fermi level rises through the gap, the defect's charge goes from +2 to 0. (+2/0) lies 1.35 eV above the valence-band top and 0.73 eV below the conduction-band bottom. It takes more than one electron at once, but there the charge +1 lies 0.04 eV higher with its electron self-trapped (and its self-interaction taken out), so near that a negative U isn't shown.", "At a charge of +2, it has 4 Te at 2.93 Å, where Ag had 4 Te at 2.76 Å. At a charge of 0, it has 1 Zn at 2.86 Å and 4 Te at 2.92 to 3.07 Å, where Ag had 4 Te at 2.76 Å, and lies 0.3 Å off the site, and one Zn atom has moved 1.8 Å towards the defect's site.", "Formation energy, not settled: 2.77 eV with the Fermi level in mid-gap (0.69 eV at the valence-band top and 3.39 eV at the conduction-band bottom), under the conditions of growth that favour the defect most, with chemical potentials, counted from the elements at 0 K, of −3.54 eV for Gd and 0.00 eV for Ag, in equilibrium with elemental Ag, solid ZnTe from the Materials Project, solid Gd₂Te₃ from the Materials Project and solid ZnAl₂Te₄ from the Materials Project. These energies put the crystal 5 meV per atom above its competing phases of other formulas, which is within the functional's error, so it is taken as level with them, which narrows the chemical potentials' range or fixes them.", "At a charge of +1 the defect can capture a hole from the valence-band top, which frees 1.39 eV. Its luminescence isn't settled, since its levels aren't, so these numbers are only for information. The atoms then move, by 3.1 amu^½ Å in mass-weighted distance, and give 0.12 eV to phonons, so the emission peaks at 1.27 eV. Of that relaxation, 0.07 eV is the correction for the cell's size, mostly for the ions' polarisation beyond it. The motion and its forces are only those within the cell. They relax too little within the cell for the phonons' energy to be told from noise, but by a classical estimate the band is 0.18 eV wide at half its height at 300 K. As it came, that energy is 25 meV, for a Huang–Rhys factor of 4.7, which is only for information. The two states' parabolas cross 3.4 eV up, which is the classical barrier to capture without light. Any error in HSE06's gap passes into these energies. This capture is at the level (+2/+1), 1.39 eV above the valence-band top and 0.69 eV below the conduction-band bottom. That isn't among the levels above, since the state at a charge of +1 misses being stable by 0.04 eV where it comes nearest. In that state the electron traps itself. 73% of its orbital is on one Gd. The Gd's 4 bonds to Te, of 2.93 Å, lengthen by 0.02 Å.", "At a charge of −2, −3 and −4 at least one starting structure didn't settle, or rearranged the whole cell, and is left out. The 4f electrons of Gd are held in the core, so any band edge, level or trapping that they would bring is left out.", "These further numbers aren't settled. Another state at a charge of −4 isn't counted, since the whole cell rearranged. If it is counted, then by r²SCAN+rVV10's own states, at +2, +1, 0, −1, −2, −3 and −4, without the trapped one, the uncounted state at a charge of −4 misses being stable by 1.02 eV."]}, "run_times": {"this_property": ["Our DFT code, r²SCAN single point, 2 runs (8 atoms): 8 s (36 k-points) and 14 s (200 k-points) on 4 vCPUs (Intel Xeon 6975P-C).", "Our DFT code, r²SCAN single point with band energies, 3 runs (8 atoms): from 8 s (36 k-points, bands at 13 k-points) to 22 s (36 k-points, bands at 49 k-points) on 4 vCPUs, summing to 38 s.", "Our DFT code, HSE06 single point with band energies (8 atoms, 75 k-points, bands at 2 k-points): 61 s on 16 vCPUs (Intel Xeon).", "Our DFT code, r²SCAN DFPT Γ-point phonons, permittivity and Born charges with their ground state (8 atoms, 75 k-points, 7×7×7 k-mesh for the density and further k-points of its own for the field's response): 3.4 min on 4 vCPUs (Intel Xeon 6975P-C).", "pydefect, finite-size charge corrections, 36 runs: 2 to 6 s each on 4 vCPUs, summing to 2.0 min.", "Its runs, timed or not, include those on the perfect crystal, and any on an element, but not those behind its hull of competing phases."]}}